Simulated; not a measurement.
{"fragment": "CH2CH", "formula": "C2H3", "face": "CoSi₂(111)", "about": "Part of a network of reactions for the thermal atomic layer deposition of CoSi2 on itself. The slab was cut from the crystal at rev-vdW-DF2's lattice (a = 5.349 Å), and is 10.7 Å thick, with its lowest 50% of atoms held and Si outermost. In rev-vdW-DF2 it had the lowest surface energy of 18 endings of 9 low-index faces that aren't polar, each in its smallest cell, at chemical potentials midway between those of the film's equilibria with its two neighbouring solids. In rev-vdW-DF2's tests of this slab with Cl, CO and an adatom, a finer k-mesh than the energies' moved an energy of adsorption by up to 0.02 eV (1.6%), a wider cell (where the site was the same) by 0.01 eV (1.2%), and more held layers by 0.09 eV (7.5%), where the percentages are of those energies' mean size.", "method": "Plane-wave PAW DFT. rev-vdW-DF2 made the structures and vibrations, from starts that learned potentials proposed, and r²SCAN+rVV10, optB88-vdW and RPBE are single points on those structures. optB88-vdW is close kin to rev-vdW-DF2, so their agreement shows little, and RPBE has no dispersion, so it binds large fragments too weakly. A star marks what is adsorbed. Each fragment is alone in its cell on a clean face, where a film that grows is crowded and rough. Energies are electronic, with no zero-point energy unless they say so. The slab is Co36Si72, with its lowest 54 atoms held, in a cell of 1.12 nm² by 27.5 Å, with a dipole correction. Its k-mesh is 2×2 shifted for structures and 3×3 shifted for energies, which are extrapolated from a Gaussian smearing of 0.2 eV. Each energy had a search for lower electronic states. rev-vdW-DF2's also tested for a magnet, and the other methods have spin only where it found one. Free molecules and solids were relaxed in rev-vdW-DF2 too, in cells and meshes of their own, and each method has one cutoff for them and the slab. Atoms count as bonded within 1.22 times the sum of their covalent radii plus 0.1 Å, and hollows of different stacking aren't told apart. Wavenumbers are with the slab held still, so by the reduced mass the stretch of a bond to one of its atoms is too low, by up to about half where that atom is much the lighter.", "search": "The learned potential PET-MAD relaxed 40 starts, which were made by docking it at random sites. It then tried 16 changes to the lowest. Another learned potential relaxed 96 more starts. DFT relaxed 3 of the proposed structures.", "known_errors": ["Against 9 binding energies of H, O and small molecules on Ru, Rh and Ir, derived from measurements, the mean absolute error was 0.33 eV (29% of the mean size) in rev-vdW-DF2, 0.49 (43%) in r²SCAN+rVV10, 0.33 (29%) in optB88-vdW and 0.29 (25%) in RPBE. In rev-vdW-DF2, all of them were too strong. RPBE's error is mostly that of NH₃ and two alkanes, which it binds too weakly or not at all. In rev-vdW-DF2, 7 differences between them of over 0.2 eV (0.61 on average) were 25% off, and 100% had the right sign. So rev-vdW-DF2 missed our pass mark (0.2 eV and 25%, with differences under 50% off and 85% right in sign). Trends between faces are barely tested. No measured case had a halogen, a precursor or a large ligand, or was on Mo or a compound.", "A random 75 early fragments were searched again, about three times as hard and from another seed. In rev-vdW-DF2 that found a state over 0.1 eV lower (3% of a mean formation energy) in 6 of them, by at most 0.8 eV. The larger ones among them had had about 50 to 65 starts on PET-MAD, where later ones have 112."], "formation_energy_eV": {"reaction": "2 CH4(g) → CH2CH* + 2.5 H2(g)", "rev-vdW-DF2": 1.73, "r²SCAN+rVV10": 1.74, "optB88-vdW": 1.79, "RPBE": 2.45, "range": "0.72 eV, 37% of their mean size (0.06 eV without RPBE)", "signs": "agree"}, "in_rev-vdW-DF2": {"bonded": "C to 1 Co and 1 Si (×2)", "bonds_to_the_slab_Å": {"C1–Si(s)": [1.85], "C1–Co(s)": [2.02], "C3–Co(s)": [2.16], "C3–Si(s)": [2.31]}, "own_bonds_Å": {"C1–H2": 1.1, "C1–C3": 1.44, "C3–H4": 1.1, "C3–H5": 1.1}, "bader_charge_e": -0.94, "bader_charges_e": {"C1": -0.82, "H2": 0.05, "C3": -0.27, "H4": 0.05, "H5": 0.05}, "work_function_eV": {"clean": 5.15, "with_it": 4.75}, "d_band_centre_of_the_bonded_atoms_when_clean_eV": -1.26, "largest_move_of_a_slab_atom_Å": 0.24, "wavenumbers_cm-1": "168 221 323 436 579 766 846 969 984 1150 1214 1404 2928 2995 3034", "poses_and_their_eV_above_it_on_the_structures_mesh": [["C to 1 Co and 1 Si (×2)", 0.0], ["C to 1 Co and 1 Si; C to 1 Si", 0.28], ["C to 1 Si", 0.54]], "structure_Å": "C1 0.00 0.00 1.30; H2 -0.39 0.90 1.79; C3 1.34 -0.42 1.58; H4 1.48 -1.50 1.74; H5 1.94 0.20 2.26; Co(s) 0.99 0.25 -0.44; Si(s) -1.09 -0.91 0.11; Si(s) 2.91 -0.89 -0.05"}, "run_times": ["a search for a fragment's poses with the learned potential PET-MAD (113 atoms): 248 s on 16 vCPUs (AMD EPYC).", "relaxations with a learned potential, and not DFT (113 atoms): 13 s on one shared H100.", "rev-vdW-DF2 relaxation of a slab, 4 runs (108 to 113 atoms): 32 to 111 s each on 16 vCPUs (AMD EPYC).", "rev-vdW-DF2 single point on a slab, with a search for lower electronic states, 3 runs (108 to 113 atoms): 19 to 482 s each on 16 vCPUs (AMD EPYC).", "r²SCAN+rVV10 single point on a slab, with a search for lower electronic states, 2 runs (108 to 113 atoms): 115 to 233 s each on 16 vCPUs (AMD EPYC).", "optB88-vdW single point on a slab, with a search for lower electronic states, 2 runs (108 to 113 atoms): 45 to 79 s each on 16 vCPUs (AMD EPYC).", "RPBE single point on a slab, with a search for lower electronic states, 2 runs (108 to 113 atoms): 34 to 56 s each on 16 vCPUs (AMD EPYC).", "rev-vdW-DF2 force constants of an adsorbate by finite differences in the DFT code (113 atoms): 616 s on 16 vCPUs (AMD EPYC)."]}